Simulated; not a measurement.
{"material": "amorphous Sb₂₂Ag₉Te₆₉", "family": "selector and phase-change alloys", "design": {"base": "Te", "second": "Sb", "second_percent": 22, "third": "Ag", "third_percent": 9, "fourth": null, "fourth_percent": 0}, "nominal_atomic_percent": {"Ag": 9.0, "Sb": 22.0, "Te": 69.0}, "method": "One cell of this glass, which learned potentials quenched from the melt and DFT then relaxed. One cell's values scatter about the glass's. The melts were cooled under a load, which was chosen to bring six trial glasses near their measured densities. So fast a quench leaves more disorder than a real glass has, and the composition may really crystallise or unmix. VASP then calculated the cells in r²SCAN+rVV10 at one k-point, without spin. A cell counts as relaxed if no force is over 0.15 eV/Å. A learned potential proposes how the ions follow a strain or a field, and directions in which it slides are pinned. That can leave one cell's modulus a fifth too high. The moduli are Voigt's averages, an upper bound. Neighbours are counted within 0.4 Å of the sum of their covalent radii but not across four-membered rings, and their means are over the atoms. The mean bond length averages each kind of bond's median. The formation energy is from the elements' crystals and molecules, whose runs had their own cutoff and k-meshes, with no correction. The electrons' responses are plain r²SCAN's. The spectrum is of independent electrons on a finer mesh, with the empty bands raised by HSE06's shift. Tauc's line is fitted where α is 100,000 to 400,000 per cm. The index is at 1550 nm, from that spectrum alone. The index leaves out the defects' absorption, below the Tauc gap or under 0.25 eV in r²SCAN. A nearly gapless cell's index can be a fifth from the others'.", "check_against_measurements": {"summary": "Against measurements on chalcogenide films and glasses, this method's mean error, and its root-mean-square error in a change, were: density 3% low and 4% (32 cases, and 1 with no value); Young's modulus 14% low and 20% (32 cases); index 7% high and 11% (18 cases); dielectric constant κ 4% high and 24% (8 cases, and 2 with no value); Tauc gap 22% low and 29% (27 cases). Over amorphous materials of all sorts, they were 1% high and 2% for 50 bond lengths, and 1% high and 13% for 53 coordination numbers. Between like materials the Tauc gap did no better than predicting no change. There were too few cases to judge dielectric constant κ. No formation energy or thermal conductivity was compared.", "properties": {"density": {"bar": "met", "least_change_taken_as_resolved": "10%"}, "Young's modulus": {"bar": "missed, with an error in a change of 20%, against a bar of 13% and 44% for predicting no change", "least_change_taken_as_resolved": "22%"}, "refractive index": {"bar": "missed, with an error in a change of 11%, against a bar of 3.5% and 22% for predicting no change", "least_change_taken_as_resolved": "13%"}, "mean bond length": {"bar": "missed, with an error in a change of 2.7% among films, against a bar of 2% and 22% for predicting no change", "least_change_taken_as_resolved": "4%"}, "mean coordination number": {"bar": "missed, with an error in a change of 13% (15% among films), against a bar of 10% and 69% for predicting no change", "least_change_taken_as_resolved": "17%"}}, "failed": {"Tauc gap, between like materials": "an error in a change of 29%, against a bar of 9% and 24% for predicting no change"}}, "atoms_in_the_cell": {"Ag": 9, "Sb": 23, "Te": 71}, "density_g_per_cm3": 6.102, "youngs_modulus_gpa": 22.891, "mean_coordination": 3.068, "mean_bond_length_angstrom": 2.901, "formation_energy_ev_per_atom": 0.029, "bulk_modulus_gpa": 20.215, "shear_modulus_gpa": 8.729, "failures": [], "structure_from_the_learned_potential": {"cubic_cell_side_angstrom": 14.932, "positions_angstrom": {"Ag": [[12.167, 12.031, 0.5], [0.031, 3.19, 11.262], [8.033, 8.274, 8.265], [4.749, 2.698, 10.95], [9.416, 7.92, 3.305], [3.044, 6.432, 11.454], [2.09, 1.179, 11.212], [14.819, 8.382, 4.442], [11.703, 8.233, 10.977]], "Sb": [[3.335, 10.251, 3.794], [7.466, 13.329, 9.115], [8.975, 14.25, 5.201], [1.496, 10.509, 7.552], [12.404, 1.555, 12.896], [11.61, 13.883, 8.108], [3.0, 6.733, 1.244], [0.362, 6.41, 13.232], [5.459, 10.277, 11.048], [13.48, 5.695, 10.02], [6.876, 12.096, 1.134], [6.788, 3.07, 4.842], [5.315, 6.539, 4.527], [13.478, 14.854, 1.976], [14.506, 11.452, 11.552], [10.31, 12.626, 11.931], [5.915, 14.791, 2.584], [8.913, 8.437, 12.324], [4.4, 13.824, 13.606], [8.043, 9.406, 1.131], [4.541, 14.48, 6.263], [0.653, 1.997, 7.542], [3.113, 13.653, 9.95]], "Te": [[5.351, 8.549, 2.39], [9.391, 3.612, 8.462], [2.837, 11.774, 12.224], [8.212, 10.407, 10.144], [9.425, 10.662, 3.546], [10.551, 2.235, 14.911], [9.353, 4.5, 5.096], [9.475, 12.134, 7.243], [6.215, 12.7, 4.502], [12.295, 3.455, 8.599], [4.584, 4.568, 6.784], [9.168, 5.34, 2.293], [0.589, 14.512, 6.025], [6.955, 12.495, 13.289], [6.27, 8.745, 13.51], [2.674, 5.171, 4.143], [14.3, 8.822, 8.348], [6.633, 9.77, 6.269], [12.544, 5.445, 6.422], [11.761, 9.235, 6.507], [4.501, 7.946, 9.655], [0.838, 8.989, 10.762], [2.615, 13.93, 2.37], [1.29, 5.067, 9.499], [8.32, 1.382, 3.041], [12.874, 4.619, 12.624], [9.399, 4.719, 11.049], [3.284, 1.488, 8.468], [2.631, 3.768, 12.399], [5.6, 0.002, 11.065], [14.122, 3.882, 4.78], [0.202, 12.6, 1.547], [0.508, 5.266, 0.874], [9.976, 0.04, 10.178], [9.138, 6.013, 14.083], [12.8, 7.876, 13.564], [1.414, 6.755, 6.045], [0.44, 12.892, 8.687], [12.655, 13.61, 13.165], [6.267, 4.09, 8.961], [12.173, 11.016, 3.086], [11.98, 13.535, 4.514], [9.683, 13.348, 1.257], [4.194, 1.569, 4.182], [10.74, 7.454, 8.431], [14.123, 10.257, 14.18], [12.197, 7.514, 4.267], [14.724, 1.624, 14.618], [12.267, 2.993, 2.911], [1.314, 14.502, 13.327], [3.831, 8.579, 6.2], [10.109, 10.218, 14.164], [6.462, 5.495, 13.761], [3.269, 3.17, 0.172], [4.815, 11.919, 8.328], [0.685, 1.082, 3.471], [7.11, 2.957, 12.675], [12.028, 5.455, 1.656], [11.979, 10.976, 10.248], [8.014, 7.205, 5.662], [0.571, 11.104, 5.006], [2.785, 8.143, 13.676], [14.35, 0.876, 9.833], [3.913, 11.705, 0.873], [1.436, 8.876, 2.206], [11.116, 1.072, 6.237], [6.086, 4.564, 2.536], [8.868, 0.064, 14.113], [7.005, 0.666, 7.213], [5.621, 1.685, 14.791], [6.995, 6.556, 10.219]]}}, "structure_relaxed_by_dft": {"cubic_cell_side_angstrom": 15.171, "positions_angstrom": {"Ag": [[12.251, 12.129, 0.312], [0.043, 2.88, 11.204], [8.397, 9.041, 8.241], [4.914, 3.221, 11.408], [9.644, 7.834, 3.763], [3.936, 6.291, 12.037], [2.488, 1.322, 11.484], [15.142, 8.441, 4.376], [11.967, 8.395, 10.983]], "Sb": [[3.679, 10.493, 3.54], [7.504, 13.531, 9.209], [9.133, 14.382, 5.302], [1.219, 10.44, 7.395], [12.592, 1.55, 13.09], [11.82, 14.139, 8.322], [2.934, 6.974, 1.256], [0.452, 6.586, 13.205], [5.328, 10.16, 11.127], [13.407, 5.653, 10.177], [6.968, 12.358, 1.159], [6.81, 3.061, 4.982], [5.397, 6.697, 4.798], [13.808, 0.041, 1.824], [14.917, 11.639, 11.664], [10.574, 12.832, 12.041], [6.018, 15.056, 2.609], [9.05, 8.533, 12.414], [4.623, 14.323, 13.764], [8.22, 9.679, 1.116], [4.622, 14.702, 6.39], [0.478, 1.701, 7.701], [3.207, 13.927, 10.097]], "Te": [[5.567, 8.641, 2.538], [9.582, 3.426, 8.73], [2.898, 12.23, 12.52], [8.046, 10.672, 10.428], [9.506, 10.6, 3.597], [10.752, 2.32, 15.114], [9.448, 4.434, 5.104], [9.593, 12.357, 7.472], [6.228, 12.987, 4.607], [12.403, 3.349, 8.752], [4.701, 4.679, 6.964], [9.221, 5.381, 2.424], [0.616, 14.512, 6.086], [7.128, 12.818, 13.588], [6.461, 8.976, 13.648], [2.76, 5.439, 4.369], [14.436, 8.812, 8.683], [6.784, 9.859, 6.128], [12.68, 5.363, 6.473], [12.338, 9.469, 6.577], [4.833, 7.712, 9.814], [1.051, 9.199, 10.913], [2.55, 14.085, 2.33], [0.903, 5.012, 9.569], [8.405, 1.343, 3.169], [13.339, 4.592, 12.817], [9.568, 4.58, 11.304], [3.119, 1.594, 8.671], [2.478, 3.938, 12.613], [5.552, 0.266, 11.293], [14.303, 3.812, 4.865], [0.156, 12.833, 1.435], [0.479, 5.568, 0.718], [10.163, 0.037, 10.386], [9.14, 6.233, 14.186], [13.06, 8.061, 13.627], [1.495, 7.052, 6.196], [0.657, 12.871, 8.752], [12.881, 13.842, 13.348], [6.381, 4.126, 9.216], [12.184, 11.199, 2.988], [12.021, 13.752, 4.523], [10.025, 13.625, 1.188], [4.23, 1.491, 4.24], [10.846, 7.768, 8.395], [14.347, 10.422, 14.36], [12.49, 7.551, 4.381], [14.939, 1.688, 14.769], [12.512, 2.983, 2.866], [1.479, 14.774, 13.41], [3.995, 8.889, 6.328], [10.271, 10.328, 14.36], [6.353, 5.931, 13.871], [3.1, 3.515, 0.209], [4.926, 12.181, 8.442], [0.767, 0.931, 3.554], [7.081, 3.176, 13.269], [12.065, 5.552, 1.89], [12.283, 11.192, 10.397], [8.116, 7.218, 6.047], [14.803, 11.128, 5.247], [2.965, 8.227, 13.853], [14.393, 0.526, 9.986], [4.117, 11.782, 0.87], [1.47, 9.196, 2.233], [11.272, 0.97, 6.331], [6.076, 4.688, 2.762], [9.065, 0.12, 14.406], [7.06, 0.682, 7.399], [5.439, 1.916, 0.05], [7.553, 6.546, 10.237]]}}, "run_times": ["melt and quench on the learned potential PET-MAD-S 1.6 (with VASP's single points, to correct its pressure), 6 runs (97 to 103 atoms): 4,858 to 7,178 s each on 4 vCPUs (AMD EPYC, Intel Xeon).", "r²SCAN+rVV10 relaxation in VASP, 6 runs (97 to 103 atoms): 1,146 to 2,031 s each on 16 vCPUs (AMD EPYC).", "r²SCAN response to a field in VASP, with no result, 3 runs: 110 to 197 s each on 16 vCPUs (AMD EPYC).", "r²SCAN+rVV10 elastic constants in VASP, 6 runs (97 to 103 atoms): 1,099 to 1,792 s each on 16 vCPUs (AMD EPYC, Intel Xeon).", "HSE06 levels in VASP, 4 runs (97 to 103 atoms): 269 to 327 s each on 16 vCPUs (AMD EPYC, Intel Xeon).", "r²SCAN optical spectrum in VASP, 4 runs (97 to 103 atoms): 590 to 815 s each on 16 vCPUs (AMD EPYC).", "r²SCAN response to a field in VASP (97 atoms): 10,049 s on 16 vCPUs (AMD EPYC)."]}